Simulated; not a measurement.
{"formula": "Ti5Bi", "space_group": "P-62m", "property": "Bader charges", "method": {"name": "r²SCAN, with Bader's analysis of the density", "program": "our DFT code", "known_error": "In our tests on over 100 crystals, our DFT code's and VASP's mean charges of an element differed by 0.01 e in the median, and by about 0.3 e at most, in perchlorates, where our DFT code's match a calculation with all the electrons."}, "notes": ["A Bader charge is not an oxidation state: in a salt it's usually smaller, and in an alloy it also counts how the atoms share the space.", "Our own script averages the atoms' charges, and gives any maximum of the density on a bond between two like atoms of a non-metal or metalloid to those atoms.", "Electrons between the atoms, as in an electride, count as an atom's unless the density has a maximum there.", "The values leave out spin–orbit coupling."], "caution": "The crystal's structure or ground state is in some doubt; see the notes after the results.", "structure": {"cell": {"a": 5.116, "c": 4.863}, "sites": [["Ti", "2c", "1/3", "2/3", 0], ["Ti", "3g", 0.3241, 0, 0.5], ["Bi", "1a", 0, 0, 0]], "relaxed_in": "r²SCAN", "starting_structure": "a calculated one from the Open Quantum Materials Database"}, "values": {"mean_charges_e": {"Ti": 0.3, "Bi": -1.52}, "mean_basin_volumes_Å3": {"Ti": 16.3, "Bi": 28.6}}, "ground_state": {"method": "r²SCAN", "program": "our DFT code", "energy_above_hull_meV_per_atom": 109, "magnetic_order": "ferrimagnetic"}, "notes_on_the_results": {"notes": ["The remaining notes are on the crystal's structure and ground state.", "Another structure of this formula, one from Alexandria in space group Cmmm, lies 89 meV per atom below the crystal.", "DFT often gives a metal weak moments that the real one lacks, so this one's may not be real."]}, "run_times": {"this_property": ["Our DFT code, r²SCAN single point with Bader charges (6 atoms, 10×10×10 k-mesh, spin-polarised): 99 s on 4 vCPUs (Intel Xeon)."]}}